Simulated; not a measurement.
{"material": "amorphous SiO₂/largely crystalline HfO₂ with an oxide layer of 50% Be and 50% Nb, at 10.9×10¹⁴ cations/cm²", "family": "thinner and thicker dipole layers between amorphous silica and largely crystalline hafnia", "design": {"dopant": "Nb", "codopant": "Be", "share": 50, "cations": 12}, "added_cations_1e14_per_cm2": {"Be": 5.44, "Nb": 5.44}, "method": "Learned potentials made this structure. NEP89 quenched the two films, and PET-MAD relaxed them, and then, with every mass set to 25 u, melted the middle of the stack at 5000 K, held it at 3200 K for 4.5 ps, cooled it to 1400 K in 9 ps and then to 100 K, and relaxed it. r²SCAN at 500 eV (PAW, Γ point, dipole correction) then relaxed it for up to 12 steps, towards 0.12 eV/Å. Atoms tagged 0 stayed where the potentials put them, and those tagged 2 moved as one body. The undoped stacks' and crystalline oxides' values were calculated beforehand in the DFT code, with the same PAW files. A threshold shift is the vacuum step of a blank, which is the same stack with a layer of HfO₂, less this stack's. The blank's layer has as many cations as this one. What HSE06 adds to the blank is taken from a blank with eight. No cell was tested for whether bonds still join the silica to the hafnia.", "check_against_measurements": "At this dose the method failed its check. With La, Al and Y, mean shifts from the blank were 0.37 V off, where predicting no shift gives 0.29, though the three came out in the measured order. From the stack with no layer, which wasn't the check's zero, they were 0.20 V off. The measured values were interpolated or scaled from other doses, and the other elements and quantities are unchecked at this one. No measured shift was compared for Be. No measured shift was compared for Nb.", "limits": "There is no silicon channel, gate metal or fixed charge, and the layer was put at the interface by hand. The potentials have no explicit long-range electrostatics. PET-MAD's energies favour large dipoles more than r²SCAN's do, so it probably exaggerates differences between layers. The slab's free faces can set its gap. The melt's height is fixed by an assumed volume for each oxide, which the added thickness mostly repeats.", "note": "This is one small glass. Its step scatters from glass to glass by 0.6 to 1.2 V, depending on the layer, so only the mean of many is a prediction. A state's shares are as the DFT code divides it among the atoms, and another division would give other shares.", "zero_of_the_shifts": "The blank only adds HfO₂ to HfO₂, which should shift nothing, yet its vacuum step lies 0.41 ± 0.05 V from that of the stack with no layer, for an unknown cause. So the zero of these shifts is unsure by about that much, and those from the blank were mostly more negative than the measured ones. This layer's mean shift is negative from the blank and positive from the stack with no layer, so the calculation doesn't show which way it moves a threshold.", "threshold_shift_of_all_cells_V": {"mean": -0.128, "standard_error": 0.07, "cells": 126, "mean_from_the_stack_with_no_layer": 0.292}, "r2SCAN": {"vacuum_step_hafnia_less_silica_eV": -0.37, "slab_gap_eV": 3.33, "highest_filled_state_shares": {"Si": 0.0, "O": 0.93, "Hf": 0.04, "Nb": 0.01, "Be": 0.02}, "lowest_empty_state_shares": {"Si": 0.01, "O": 0.31, "Hf": 0.04, "Nb": 0.64, "Be": 0.01}, "threshold_shift_V": -1.482, "largest_force_left_eV_per_angstrom": 0.114, "dopants": {"Be": {"effective_coordination_number": 3.2, "oxygen_bond_angstrom": 1.57, "share_of_its_oxygens_on_Si": 0.35, "share_of_its_oxygens_on_Hf": 0.47}, "Nb": {"effective_coordination_number": 4.52, "oxygen_bond_angstrom": 1.902, "share_of_its_oxygens_on_Si": 0.11, "share_of_its_oxygens_on_Hf": 0.59}}, "Si_O_Si_bridges": 44, "oxygens_on_one_Si": 8, "O_O_bonds": 0}, "structure_from_the_learned_potentials": {"cell_angstrom": [10.5, 10.5, 30.0], "elements": "Si O O O O O O Si O Si O O Si O Si Si O O O O O O O Si O Si Si Si O Si O O Si O Si O O O Si Si O O O O O O Si Si O O O O O O Si Si O O O O O Si Si O O O O Si O Si O Si Hf O O Hf O O Hf Hf Hf O O Hf O O Hf O O O O O O Hf Hf O O Hf O O O O O O O O Hf O O Hf O O Hf Hf O O Hf O O O O O O Hf O Hf O O O Hf O O O Hf Hf Hf Hf O O O O O Hf Hf O O Nb Nb Nb O O O O O O O O O Be O O O O Be Be Nb O Be O Be O O Nb Be O O Nb", "tags": "111010101010111010011001010101100011111010010110000111001101001101000001211112221112221121212212111211121112221221221211222121111212212121212222111111111111111111111111111111111", "positions_angstrom": [[7.032, 4.199, 11.936], [3.469, 1.459, 9.497], [9.583, 7.195, 12.264], [4.388, 4.452, 6.228], [3.124, 3.669, 11.12], [7.135, 4.186, 6.161], [0.923, 2.478, 9.549], [8.097, 5.47, 6.536], [8.105, 3.379, 12.827], [2.338, 1.19, 5.972], [6.103, 1.269, 9.954], [5.652, 2.505, 7.605], [5.335, 7.913, 9.797], [6.716, 6.93, 10.057], [0.61, 0.465, 13.11], [0.326, 8.301, 8.597], [10.335, 9.738, 12.325], [5.387, 7.601, 8.205], [7.51, 8.94, 7.139], [5.762, 10.424, 15.074], [2.259, 5.599, 12.851], [2.685, 3.723, 7.94], [7.8, 0.941, 7.729], [0.404, 2.381, 11.068], [9.202, 10.196, 5.583], [8.672, 1.866, 12.706], [0.176, 9.542, 5.915], [1.946, 4.718, 11.475], [9.549, 5.746, 5.835], [4.621, 0.67, 10.398], [1.825, 5.803, 10.265], [5.148, 8.707, 5.944], [6.307, 1.23, 8.377], [0.181, 9.492, 7.529], [2.415, 7.308, 10.335], [5.659, 3.437, 11.714], [9.963, 8.389, 9.969], [4.014, 7.196, 10.471], [7.233, 5.488, 9.264], [5.132, 10.328, 6.2], [6.736, 5.589, 12.707], [1.743, 5.409, 6.0], [5.978, 4.854, 8.442], [0.567, 3.894, 11.675], [0.517, 6.892, 7.807], [4.97, 9.496, 10.282], [4.191, 2.921, 12.158], [0.481, 6.482, 6.233], [0.49, 7.967, 5.447], [2.345, 2.781, 5.514], [3.814, 0.568, 5.654], [7.49, 0.802, 13.04], [1.882, 8.348, 9.235], [1.325, 1.338, 11.927], [2.765, 4.144, 6.37], [6.256, 7.944, 6.875], [7.704, 4.563, 10.496], [3.074, 10.46, 16.65], [8.501, 5.274, 8.111], [4.289, 1.289, 11.883], [6.557, 0.323, 5.537], [7.849, 10.387, 6.468], [7.182, 0.606, 14.649], [1.568, 7.87, 11.73], [1.267, 0.123, 5.342], [9.366, 1.862, 11.205], [5.297, 0.058, 7.826], [2.272, 2.344, 8.685], [1.971, 1.234, 7.556], [5.749, 4.013, 7.051], [7.004, 6.656, 6.256], [10.42, 8.355, 11.549], [9.999, 2.175, 24.222], [5.587, 7.741, 16.287], [7.047, 4.025, 20.979], [0.473, 5.651, 20.523], [9.612, 2.063, 18.989], [3.601, 3.924, 24.649], [2.159, 7.423, 23.127], [4.75, 5.672, 24.215], [2.96, 3.905, 19.21], [6.83, 8.737, 18.846], [0.701, 5.906, 16.199], [9.997, 5.674, 24.231], [5.999, 5.673, 22.63], [6.041, 0.422, 24.596], [0.541, 2.194, 20.517], [1.829, 3.894, 20.997], [8.849, 7.426, 24.658], [7.185, 5.647, 19.036], [8.853, 0.431, 24.657], [4.673, 0.544, 20.593], [8.85, 3.923, 24.652], [4.748, 9.17, 24.221], [0.502, 9.177, 20.567], [0.749, 9.168, 22.646], [1.758, 9.267, 18.985], [8.307, 3.861, 19.164], [7.117, 7.422, 20.994], [0.792, 3.926, 24.595], [4.526, 7.393, 20.782], [4.568, 6.28, 18.541], [9.813, 3.94, 20.622], [3.277, 9.171, 22.833], [9.872, 7.33, 20.751], [9.689, 5.684, 18.769], [3.015, 7.548, 19.237], [8.528, 2.176, 22.833], [0.793, 0.424, 24.595], [7.414, 7.425, 23.124], [1.937, 5.69, 19.107], [3.601, 7.422, 24.648], [10.0, 9.174, 24.232], [5.78, 5.798, 20.486], [8.527, 9.177, 22.846], [3.273, 5.673, 22.832], [6.654, 9.404, 16.884], [0.756, 2.173, 22.64], [4.515, 4.139, 20.509], [7.279, 0.028, 20.952], [0.747, 5.677, 22.644], [3.28, 2.172, 22.839], [6.042, 3.929, 24.596], [5.607, 2.36, 20.574], [3.602, 0.421, 24.652], [5.696, 9.126, 20.502], [1.977, 0.443, 20.912], [4.416, 2.346, 18.745], [1.895, 2.189, 18.984], [7.415, 0.426, 23.129], [1.861, 7.493, 20.964], [8.526, 5.676, 22.842], [6.041, 7.419, 24.591], [8.408, 7.391, 19.286], [7.412, 3.926, 23.124], [3.219, 0.392, 19.101], [4.748, 2.173, 24.228], [9.409, 9.226, 19.302], [6.002, 2.179, 22.645], [8.636, 7.484, 17.213], [0.791, 7.425, 24.605], [6.002, 9.169, 22.638], [2.163, 3.922, 23.123], [2.164, 0.422, 23.125], [7.503, 2.04, 15.318], [6.821, 3.158, 17.581], [1.839, 9.328, 15.855], [5.038, 3.169, 16.946], [9.476, 5.845, 16.68], [3.526, 4.306, 17.308], [8.659, 6.06, 14.939], [8.302, 0.143, 17.612], [7.257, 2.041, 19.587], [9.934, 0.49, 20.906], [3.28, 5.824, 15.162], [8.942, 4.01, 16.952], [4.225, 9.146, 19.054], [7.099, 8.253, 13.584], [3.21, 4.854, 13.972], [4.432, 2.025, 15.743], [9.93, 1.447, 13.691], [1.681, 7.748, 14.525], [3.769, 3.518, 13.574], [4.639, 0.508, 16.127], [2.008, 6.654, 15.714], [4.571, 6.249, 16.599], [5.431, 0.264, 17.493], [9.227, 10.17, 16.463], [1.611, 10.413, 14.227], [7.855, 2.985, 16.425], [8.178, 9.972, 15.345], [2.667, 7.633, 16.877], [8.006, 6.83, 13.36], [1.832, 7.097, 13.173], [0.2, 9.7, 16.498], [5.673, 4.878, 16.048], [8.537, 0.509, 19.499]]}, "structure_after_r2SCAN": {"cell_angstrom": [10.5, 10.5, 30.0], "elements": "Si O O O O O O Si O Si O O Si O Si Si O O O O O O O Si O Si Si Si O Si O O Si O Si O O O Si Si O O O O O O Si Si O O O O O O Si Si O O O O O Si Si O O O O Si O Si O Si Hf O O Hf O O Hf Hf Hf O O Hf O O Hf O O O O O O Hf Hf O O Hf O O O O O O O O Hf O O Hf O O Hf Hf O O Hf O O O O O O Hf O Hf O O O Hf O O O Hf Hf Hf Hf O O O O O Hf Hf O O Nb Nb Nb O O O O O O O O O Be O O O O Be Be Nb O Be O Be O O Nb Be O O Nb", "tags": "111010101010111010011001010101100011111010010110000111001101001101000001211112221112221121212212111211121112221221221211222121111212212121212222111111111111111111111111111111111", "positions_angstrom": [[7.029, 4.106, 11.919], [3.482, 1.447, 9.475], [9.588, 7.168, 12.26], [4.388, 4.452, 6.228], [3.138, 3.628, 11.078], [7.135, 4.186, 6.161], [0.926, 2.453, 9.546], [8.097, 5.47, 6.536], [8.087, 3.268, 12.805], [2.338, 1.19, 5.972], [6.105, 1.244, 9.95], [5.652, 2.505, 7.605], [5.34, 7.887, 9.799], [6.722, 6.904, 10.051], [0.674, 0.425, 13.114], [0.326, 8.301, 8.597], [10.389, 9.705, 12.327], [5.387, 7.601, 8.205], [7.51, 8.94, 7.139], [5.863, 10.224, 15.018], [2.292, 5.551, 12.805], [2.685, 3.723, 7.94], [7.8, 0.941, 7.729], [0.427, 2.335, 11.074], [9.202, 10.196, 5.583], [8.707, 1.774, 12.706], [0.176, 9.542, 5.915], [1.962, 4.678, 11.439], [9.549, 5.746, 5.835], [4.62, 0.639, 10.382], [1.83, 5.765, 10.229], [5.148, 8.707, 5.944], [6.307, 1.23, 8.377], [0.181, 9.492, 7.529], [2.412, 7.274, 10.313], [5.645, 3.363, 11.697], [9.979, 8.385, 9.973], [4.012, 7.168, 10.451], [7.24, 5.459, 9.273], [5.132, 10.328, 6.2], [6.742, 5.507, 12.663], [1.743, 5.409, 6.0], [5.978, 4.854, 8.442], [0.589, 3.853, 11.667], [0.517, 6.892, 7.807], [4.986, 9.468, 10.272], [4.175, 2.856, 12.138], [0.481, 6.482, 6.233], [0.49, 7.967, 5.447], [2.345, 2.781, 5.514], [3.814, 0.568, 5.654], [7.58, 0.643, 12.988], [1.893, 8.327, 9.217], [1.374, 1.301, 11.917], [2.765, 4.144, 6.37], [6.256, 7.944, 6.875], [7.693, 4.487, 10.472], [3.138, 10.304, 16.636], [8.501, 5.274, 8.111], [4.276, 1.226, 11.866], [6.557, 0.323, 5.537], [7.849, 10.387, 6.468], [7.284, 0.399, 14.6], [1.582, 7.821, 11.711], [1.267, 0.123, 5.342], [9.399, 1.801, 11.199], [5.297, 0.058, 7.826], [2.272, 2.344, 8.685], [1.971, 1.234, 7.556], [5.749, 4.013, 7.051], [7.004, 6.656, 6.256], [10.434, 8.321, 11.558], [9.913, 1.986, 24.181], [5.577, 7.524, 16.253], [6.984, 3.83, 20.928], [0.43, 5.482, 20.47], [9.558, 1.869, 18.928], [3.516, 3.735, 24.608], [2.073, 7.234, 23.086], [4.664, 5.483, 24.174], [2.914, 3.705, 19.156], [6.811, 8.611, 18.841], [0.615, 5.922, 16.149], [9.912, 5.485, 24.19], [5.913, 5.484, 22.589], [5.955, 0.233, 24.555], [0.471, 2.016, 20.465], [1.762, 3.705, 20.943], [8.764, 7.236, 24.616], [7.147, 5.459, 19.002], [8.767, 0.242, 24.616], [4.588, 0.359, 20.576], [8.765, 3.734, 24.611], [4.662, 8.981, 24.18], [0.447, 8.989, 20.535], [0.663, 8.979, 22.604], [1.713, 9.074, 18.955], [8.246, 3.676, 19.104], [7.04, 7.237, 20.952], [0.706, 3.737, 24.554], [4.46, 7.198, 20.738], [4.537, 6.063, 18.512], [9.752, 3.775, 20.537], [3.191, 8.982, 22.792], [9.805, 7.14, 20.759], [9.66, 5.586, 18.708], [2.974, 7.362, 19.197], [8.443, 1.987, 22.792], [0.707, 0.235, 24.554], [7.329, 7.236, 23.082], [1.91, 5.498, 19.063], [3.515, 7.233, 24.606], [9.914, 8.985, 24.191], [5.716, 5.599, 20.446], [8.442, 8.988, 22.805], [3.187, 5.484, 22.791], [6.729, 9.152, 16.827], [0.67, 1.984, 22.598], [4.464, 3.929, 20.457], [7.189, -0.118, 20.908], [0.661, 5.488, 22.602], [3.194, 1.982, 22.797], [5.956, 3.74, 24.554], [5.568, 2.152, 20.529], [3.516, 0.232, 24.61], [5.626, 8.946, 20.466], [1.886, 0.251, 20.877], [4.39, 2.132, 18.691], [1.847, 1.99, 18.946], [7.33, 0.237, 23.088], [1.796, 7.3, 20.912], [8.441, 5.487, 22.801], [5.955, 7.23, 24.55], [8.351, 7.223, 19.296], [7.326, 3.737, 23.082], [3.145, 0.199, 19.103], [4.662, 1.984, 24.187], [9.373, 9.032, 19.284], [5.916, 1.99, 22.604], [8.501, 7.386, 17.196], [0.706, 7.236, 24.564], [5.916, 8.98, 22.597], [2.078, 3.733, 23.082], [2.079, 0.233, 23.083], [7.625, 1.839, 15.252], [6.81, 2.962, 17.493], [1.892, 9.214, 15.833], [5.014, 2.951, 16.902], [9.403, 5.769, 16.655], [3.492, 4.086, 17.257], [8.562, 6.029, 14.921], [8.336, -0.051, 17.548], [7.208, 1.869, 19.516], [9.845, 0.316, 20.858], [3.209, 5.662, 15.164], [8.9, 3.915, 16.866], [4.18, 8.971, 19.017], [7.006, 8.163, 13.493], [3.159, 4.753, 13.95], [4.486, 1.809, 15.664], [9.994, 1.418, 13.675], [1.752, 7.674, 14.488], [3.722, 3.422, 13.552], [4.762, 0.303, 16.093], [1.989, 6.557, 15.695], [4.538, 6.055, 16.58], [5.522, 0.025, 17.431], [9.283, 9.994, 16.42], [1.668, 10.359, 14.223], [7.867, 2.833, 16.347], [8.297, 9.759, 15.257], [2.682, 7.484, 16.863], [7.98, 6.776, 13.317], [1.888, 7.04, 13.142], [0.26, 9.572, 16.487], [5.62, 4.678, 16.003], [8.473, 0.312, 19.445]]}, "run_times": ["melt and quench of 2 cells with the learned potential PET-MAD, 64 runs (177 atoms): 2,100 to 5,420 s each on 4 vCPUs (AMD EPYC, Intel Xeon).", "r²SCAN relaxation, 127 runs (177 atoms): 115 to 738 s each on 16 vCPUs (AMD EPYC, Intel Xeon).", "HSE06 single point, 4 runs (177 atoms): 435 to 541 s each on 16 vCPUs (AMD EPYC)."]}